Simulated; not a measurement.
{"material": "amorphous SiO₂/largely crystalline HfO₂ with an oxide layer of 75% Be and 25% Ta", "family": "dipole layers between amorphous silica and largely crystalline hafnia", "design": {"dopant": "Be", "codopant": "Ta", "share": 25}, "added_cations_1e14_per_cm2": {"Be": 5.44, "Ta": 1.81}, "method": "Learned potentials made this structure. NEP89 quenched the two films, and PET-MAD relaxed them, and then, with every mass set to 25 u, melted the middle of the stack at 5000 K, held it at 3200 K for 4.5 ps, cooled it to 1400 K in 9 ps and then to 100 K, and relaxed it. r²SCAN at 500 eV (PAW, Γ point, dipole correction) then relaxed it for up to 12 steps, towards 0.12 eV/Å. Atoms tagged 0 stayed where the potentials put them, and those tagged 2 moved as one body. The undoped stacks' and crystalline oxides' values were calculated beforehand in the DFT code, with the same PAW files. A threshold shift is the vacuum step of a blank, which is the same stack with a layer of HfO₂, less this stack's.", "check_against_measurements": "This method missed its check: for six elements, differences between mean shifts were 0.32 V off, where 0.25 was allowed and predicting no change gives 0.44. That supports a large change's direction, and not its size. The other quantities are unchecked. No measured shift was compared for Be.", "limits": "There is no silicon channel, gate metal or fixed charge, and the layer was put at the interface by hand. The potentials have no explicit long-range electrostatics. PET-MAD's energies favour large dipoles more than r²SCAN's do, so it probably exaggerates differences between layers. The slab's free faces can set its gap. The melt's height is fixed by an assumed volume for each oxide, which the added thickness mostly repeats.", "note": "This is one small glass. Its step scatters from glass to glass by 0.6 to 1.2 V, depending on the layer, so only the mean of many is a prediction. A state's shares are as the DFT code divides it among the atoms, and another division would give other shares.", "zero_of_the_shifts": "The blank only adds HfO₂ to HfO₂, which should shift nothing, yet its vacuum step lies 0.26 ± 0.05 V from that of the stack with no layer, for an unknown cause. So the zero of these shifts is unsure by about that much, and those from the blank were mostly more negative than the measured ones.", "threshold_shift_of_all_cells_V": {"mean": 0.172, "standard_error": 0.075, "cells": 128, "mean_from_the_stack_with_no_layer": 0.437}, "r2SCAN": {"vacuum_step_hafnia_less_silica_eV": -1.004, "slab_gap_eV": 4.195, "highest_filled_state_shares": {"Si": 0.01, "O": 0.94, "Hf": 0.02, "Be": 0.03, "Ta": 0.01}, "lowest_empty_state_shares": {"Si": 0.01, "O": 0.35, "Hf": 0.22, "Be": 0.0, "Ta": 0.42}, "threshold_shift_V": -0.392, "largest_force_left_eV_per_angstrom": 0.156, "dopants": {"Be": {"effective_coordination_number": 3.2, "oxygen_bond_angstrom": 1.593, "share_of_its_oxygens_on_Si": 0.25, "share_of_its_oxygens_on_Hf": 0.56}, "Ta": {"effective_coordination_number": 4.85, "oxygen_bond_angstrom": 1.936, "share_of_its_oxygens_on_Si": 0.12, "share_of_its_oxygens_on_Hf": 0.62}}, "Si_O_Si_bridges": 45, "oxygens_on_one_Si": 6, "O_O_bonds": 0}, "structure_from_the_learned_potentials": {"cell_angstrom": [10.5, 10.5, 28.0], "elements": "Si O O Si O O O O O O O O O O Si O O O O Si O Si O Si O O O Si O O Si O Si Si O O O O O Si O O Si Si Si Si Si O O O O O O Si Si O O O Si Si Si Si O O O O O O Si Si O O O O Hf O O Hf Hf O O Hf O O O O O Hf Hf O O Hf Hf O O Hf O O O O O Hf O O O Hf Hf Hf O O Hf O O O Hf O O O O O O O O Hf O Hf Hf Hf Hf O O O O O O O O Hf Hf Hf Hf O O O Be O O O Be O O O Ta O Be O Be Be O O Be Ta O", "tags": "1001111100110100100000001010110110011001000101000001100100111100111110012212212222211111122211212111212122211212122211221122112121112212122211111111111111111111111", "positions_angstrom": [[5.477, 4.921, 9.881], [6.033, 1.217, 6.318], [3.886, 8.082, 8.633], [4.068, 3.35, 11.828], [0.436, 2.111, 11.403], [10.338, 7.147, 11.684], [10.45, 0.754, 9.18], [6.657, 3.826, 10.034], [4.447, 2.524, 8.044], [1.002, 2.716, 5.281], [2.624, 3.068, 12.471], [8.076, 2.138, 11.466], [8.086, 0.843, 8.003], [1.615, 7.798, 9.861], [3.244, 1.565, 8.574], [6.092, 9.52, 7.85], [0.691, 4.744, 12.169], [9.304, 9.105, 8.052], [6.905, 5.936, 6.046], [1.547, 9.244, 5.884], [5.449, 5.414, 8.296], [9.769, 4.477, 8.513], [0.288, 3.91, 7.413], [2.596, 6.413, 6.008], [6.527, 0.238, 12.455], [10.462, 9.365, 5.605], [8.322, 10.227, 10.389], [6.982, 0.121, 7.02], [6.403, 4.324, 16.593], [4.111, 4.146, 10.37], [2.14, 1.703, 5.895], [8.751, 4.83, 11.334], [5.78, 5.728, 12.738], [4.805, 9.402, 8.821], [7.857, 9.764, 5.951], [9.049, 3.275, 9.285], [1.899, 8.172, 12.702], [8.753, 5.523, 7.823], [1.642, 5.239, 5.409], [1.014, 3.146, 12.532], [5.622, 3.816, 6.145], [9.032, 7.354, 5.989], [8.516, 5.862, 6.259], [8.076, 0.53, 11.807], [4.952, 2.414, 6.493], [0.966, 0.939, 10.428], [9.152, 8.893, 6.417], [4.192, 6.049, 5.988], [2.104, 0.169, 5.343], [2.278, 7.878, 5.302], [9.487, 4.816, 5.398], [2.447, 1.514, 9.993], [10.356, 8.823, 14.957], [5.515, 5.344, 6.66], [2.284, 7.912, 8.385], [4.779, 1.889, 11.564], [2.138, 6.531, 7.562], [2.01, 1.713, 7.532], [9.06, 10.466, 8.956], [1.137, 8.338, 11.311], [10.22, 5.528, 11.151], [8.116, 3.484, 10.599], [3.814, 0.082, 8.411], [1.738, 9.137, 7.488], [0.112, 5.372, 9.604], [9.139, 0.058, 12.873], [5.814, 6.024, 11.088], [3.874, 10.086, 12.621], [4.992, 0.257, 11.723], [0.465, 4.179, 5.823], [3.65, 2.209, 5.546], [5.212, 9.851, 10.355], [7.286, 10.037, 22.653], [2.038, 3.026, 22.67], [7.306, 8.097, 18.413], [2.038, 10.03, 22.658], [4.481, 6.523, 22.719], [2.408, 8.208, 18.699], [5.91, 3.026, 21.179], [9.725, 3.03, 22.716], [7.285, 3.033, 22.646], [0.665, 10.031, 21.186], [9.727, 6.533, 22.71], [1.251, 6.609, 15.222], [5.252, 9.932, 15.018], [1.242, 8.373, 17.012], [7.696, 10.014, 14.947], [7.824, 4.366, 15.154], [10.229, 6.695, 17.273], [2.037, 6.533, 22.669], [4.481, 3.021, 22.714], [0.667, 3.032, 21.195], [2.331, 4.704, 18.537], [9.898, 0.733, 15.38], [10.05, 4.781, 20.901], [4.432, 2.942, 16.521], [2.074, 8.278, 20.707], [0.979, 10.008, 19.016], [6.609, 9.963, 18.897], [9.126, 0.896, 17.98], [7.322, 8.28, 20.702], [9.972, 7.181, 13.998], [10.048, 8.282, 20.895], [0.815, 4.852, 17.1], [2.077, 4.783, 20.714], [8.58, 8.281, 22.284], [3.33, 1.273, 22.292], [7.289, 1.391, 18.596], [8.512, 6.108, 18.111], [7.324, 4.788, 20.697], [2.579, 1.004, 18.53], [4.48, 10.023, 22.717], [9.153, 8.544, 17.655], [9.727, 10.031, 22.709], [8.577, 1.281, 22.28], [7.32, 1.282, 20.695], [3.621, 1.054, 16.58], [6.153, 6.533, 19.064], [10.049, 1.284, 20.896], [4.794, 1.274, 20.895], [3.574, 9.788, 18.593], [9.18, 5.974, 15.406], [4.799, 4.777, 20.904], [3.329, 8.273, 22.292], [6.023, 2.995, 19.066], [7.067, 4.742, 18.561], [8.577, 4.781, 22.284], [10.403, 10.108, 17.016], [5.911, 10.027, 21.184], [0.901, 3.193, 19.139], [3.112, 4.432, 16.247], [2.734, 9.248, 14.965], [2.074, 1.286, 20.707], [4.797, 8.275, 20.901], [8.094, 7.798, 13.802], [7.287, 6.532, 22.663], [8.484, 3.248, 18.616], [0.668, 6.532, 21.192], [5.916, 6.527, 21.189], [3.332, 4.774, 22.297], [10.158, 2.739, 17.652], [3.294, 6.443, 18.442], [0.756, 6.616, 19.033], [3.433, 2.955, 18.401], [2.908, 9.184, 13.385], [0.949, 9.945, 11.108], [5.482, 7.129, 13.598], [6.613, 7.814, 16.459], [9.262, 10.211, 14.368], [1.092, 1.314, 17.216], [9.4, 3.327, 15.93], [0.343, 2.829, 13.912], [6.53, 8.391, 14.72], [6.416, 1.54, 16.742], [1.815, 5.243, 15.873], [5.004, 2.267, 14.679], [1.614, 8.243, 15.448], [3.768, 10.276, 15.591], [7.78, 2.395, 14.371], [4.737, 4.461, 12.842], [9.806, 2.197, 14.827], [6.486, 1.13, 14.91], [7.1, 5.138, 13.495]]}, "structure_after_r2SCAN": {"cell_angstrom": [10.5, 10.5, 28.0], "elements": "Si O O Si O O O O O O O O O O Si O O O O Si O Si O Si O O O Si O O Si O Si Si O O O O O Si O O Si Si Si Si Si O O O O O O Si Si O O O Si Si Si Si O O O O O O Si Si O O O O Hf O O Hf Hf O O Hf O O O O O Hf Hf O O Hf Hf O O Hf O O O O O Hf O O O Hf Hf Hf O O Hf O O O Hf O O O O O O O O Hf O Hf Hf Hf Hf O O O O O O O O Hf Hf Hf Hf O O O Be O O O Be O O O Ta O Be O Be Be O O Be Ta O", "tags": "1001111100110100100000001010110110011001000101000001100100111100111110012212212222211111122211212111212122211212122211221122112121112212122211111111111111111111111", "positions_angstrom": [[5.47, 4.819, 9.831], [6.033, 1.217, 6.318], [3.886, 8.082, 8.633], [4.039, 3.274, 11.77], [0.402, 2.163, 11.31], [10.313, 7.141, 11.565], [10.454, 0.741, 9.16], [6.622, 3.685, 9.93], [4.447, 2.524, 8.044], [1.002, 2.716, 5.281], [2.566, 3.1, 12.392], [8.091, 2.088, 11.381], [8.086, 0.843, 8.003], [1.595, 7.797, 9.831], [3.244, 1.565, 8.574], [6.092, 9.52, 7.85], [0.558, 4.771, 12.218], [9.304, 9.105, 8.052], [6.905, 5.936, 6.046], [1.547, 9.244, 5.884], [5.449, 5.414, 8.296], [9.769, 4.477, 8.513], [0.288, 3.91, 7.413], [2.596, 6.413, 6.008], [6.577, 0.201, 12.402], [10.462, 9.365, 5.605], [8.324, 10.167, 10.342], [6.982, 0.121, 7.02], [6.614, 3.916, 16.393], [4.091, 4.065, 10.312], [2.14, 1.703, 5.895], [8.696, 4.812, 11.193], [5.861, 5.526, 12.661], [4.805, 9.402, 8.821], [7.857, 9.764, 5.951], [9.048, 3.236, 9.209], [1.862, 8.085, 12.634], [8.753, 5.523, 7.823], [1.642, 5.239, 5.409], [0.961, 3.146, 12.489], [5.622, 3.816, 6.145], [9.032, 7.354, 5.989], [8.516, 5.862, 6.259], [8.129, 0.492, 11.738], [4.952, 2.414, 6.493], [0.962, 0.95, 10.404], [9.152, 8.893, 6.417], [4.192, 6.049, 5.988], [2.104, 0.169, 5.343], [2.278, 7.878, 5.302], [9.487, 4.816, 5.398], [2.446, 1.508, 9.989], [10.431, 8.632, 14.784], [5.515, 5.344, 6.66], [2.284, 7.912, 8.385], [4.728, 1.801, 11.531], [2.138, 6.531, 7.562], [2.01, 1.713, 7.532], [9.066, 10.46, 8.932], [1.097, 8.34, 11.255], [10.161, 5.519, 11.092], [8.094, 3.424, 10.502], [3.814, 0.082, 8.411], [1.738, 9.137, 7.488], [0.158, 5.326, 9.589], [9.216, 0.014, 12.771], [5.864, 5.879, 11.031], [3.901, 9.969, 12.582], [5.004, 0.192, 11.708], [0.465, 4.179, 5.823], [3.65, 2.209, 5.546], [5.245, 9.813, 10.342], [7.517, 9.464, 22.384], [2.269, 2.453, 22.401], [7.562, 7.547, 18.187], [2.269, 9.458, 22.389], [4.713, 5.95, 22.45], [2.66, 7.688, 18.456], [6.142, 2.454, 20.91], [9.957, 2.457, 22.447], [7.517, 2.461, 22.378], [0.896, 9.459, 20.918], [9.958, 5.961, 22.441], [1.661, 6.205, 14.878], [5.517, 9.602, 14.828], [1.499, 7.806, 16.759], [7.92, 9.686, 14.777], [8.028, 4.122, 14.988], [10.471, 6.143, 17.055], [2.269, 5.961, 22.4], [4.713, 2.448, 22.445], [0.899, 2.46, 20.926], [2.524, 4.214, 18.26], [10.03, 0.546, 15.292], [10.282, 4.208, 20.632], [4.763, 2.522, 16.464], [2.305, 7.706, 20.438], [1.223, 9.428, 18.762], [6.822, 9.392, 18.646], [9.346, 0.261, 17.784], [7.554, 7.708, 20.433], [10.293, 6.955, 13.832], [10.28, 7.71, 20.626], [1.139, 4.44, 16.745], [2.308, 4.211, 20.445], [8.812, 7.709, 22.015], [3.561, 0.701, 22.023], [7.515, 0.816, 18.342], [8.772, 5.512, 17.832], [7.555, 4.216, 20.429], [2.827, 0.482, 18.288], [4.712, 9.451, 22.448], [9.419, 7.983, 17.458], [9.958, 9.459, 22.441], [8.808, 0.708, 22.012], [7.552, 0.709, 20.426], [3.94, 0.608, 16.438], [6.432, 5.959, 18.813], [10.281, 0.712, 20.628], [5.025, 0.702, 20.626], [3.825, 9.249, 18.331], [9.494, 5.665, 15.154], [5.031, 4.205, 20.635], [3.561, 7.7, 22.023], [6.208, 2.446, 18.754], [7.365, 4.163, 18.337], [8.809, 4.208, 22.015], [10.636, 9.555, 16.747], [6.143, 9.454, 20.915], [1.064, 2.655, 18.822], [3.452, 3.992, 16.068], [3.053, 8.809, 14.871], [2.305, 0.713, 20.438], [5.029, 7.702, 20.632], [8.327, 7.438, 13.608], [7.518, 5.96, 22.394], [8.713, 2.597, 18.466], [0.899, 5.959, 20.923], [6.148, 5.955, 20.92], [3.564, 4.202, 22.028], [10.331, 2.07, 17.373], [3.54, 5.929, 18.214], [1.009, 6.016, 18.8], [3.621, 2.459, 18.219], [3.01, 8.969, 13.308], [0.969, 9.955, 11.096], [5.598, 6.925, 13.48], [6.873, 7.352, 16.247], [9.429, 10.011, 14.246], [1.367, 0.705, 16.967], [9.465, 3.057, 15.916], [0.32, 2.742, 13.852], [6.809, 8.05, 14.553], [6.689, 1.127, 16.507], [2.179, 4.817, 15.6], [5.213, 1.924, 14.522], [2.185, 7.625, 15.354], [4.088, 9.871, 15.46], [8.029, 2.146, 14.205], [4.756, 4.325, 12.785], [9.747, 1.974, 14.668], [6.695, 0.819, 14.651], [7.155, 4.855, 13.374]]}, "run_times": ["melt and quench of 2 cells with the learned potential PET-MAD, 64 runs (163 atoms): 3,108 to 7,064 s each on 4 vCPUs (AMD EPYC).", "r²SCAN relaxation, 128 runs (163 atoms): 104 to 1,560 s each on 16 vCPUs (AMD EPYC, Intel Xeon).", "HSE06 single point, 4 runs (163 atoms): 369 to 661 s each on 16 vCPUs (AMD EPYC, Intel Xeon)."]}